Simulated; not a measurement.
{"film": "amorphous InGaZnO₄ (cooled at 270 K/ps)", "defect": "an oxygen vacancy", "method": "Plane-wave PAW DFT in VASP 6.6.1, with the potentials In_d, Ga_d_GW, Zn, O and H, at 450 eV, in a periodic amorphous cell of about 72 metal atoms, made self-consistent at the one k-point (¼, ¼, ¼). Each run begins with a rough one in PBEsol, which in a charged cell gives a BRMIX warning, as it starts from neutral atoms. Every run is a single point at a structure that r²SCAN relaxed in our DFT code, in a cell that a learned potential had quenched. A defect's structure is a minimum from a search about one site. It needn't be the lowest there, nor its charge the stable one. The cell has one defect for about 100 O, and a uniform background cancels any charge. Its O are matched to the perfect film's by the least movement, which also names any vacant site, and a distance from the defect is from the nearest of that site and its H. r²SCAN and LAK are meta-GGAs, and HSE06 is a screened hybrid. A hyperfine coupling, as ESR or ENDOR sees it, is between the cell's one unpaired electron and a nucleus, with the atoms at rest, scalar relativity and no spin–orbit coupling. It has an isotropic (Fermi contact) part and a dipolar one, and its principal values include both. The core's polarisation is included for O, and left out for the metals. The nuclear g-factors are 5.586 for ¹H, −0.758 for ¹⁷O, 1.231 for ¹¹⁵In, 1.344 for ⁶⁹Ga and 0.350 for ⁶⁷Zn, from PySCF's table. An atom's spin is that within its own sphere, so the atoms' spins add up to less than one, and H's small sphere holds only about 37% of a neutral H atom's. The spread is the share of the atoms over which the spin lies, by the participation ratio of their spins' sizes. The pattern's standard deviation is that in field of all the ESR lines together, resolved splittings included, from the couplings of all the cell's In, Ga and H, taken as those isotopes, over all directions, at a g of 2 and in a much greater field. It isn't one line's width, and where one nucleus gives most of it, ESR may see separate lines. In, Ga and Zn count as bonded to O within 2.65, 2.35 and 2.5 Å, and to H within 2.45, 2.2 and 2.25, and H to O within 1.3.", "film's_making": "The film is modelled by 8 cubic, periodic and stoichiometric cells of 168 atoms, with no surface and no hydrogen of their own. A learned potential cooled each from a melt, at 270 K/ps from 1,900 to 700 K, at no pressure. r²SCAN relaxed the cells to zero pressure, though a cube keeps a shear stress of about 1 GPa, and aged them: it put a vacancy (neutral, and +2) or a proton at each O, or a hydride beside each metal atom, relaxed, undid that and relaxed again, and kept any form that was over 0.04 eV lower with no O–O or metal–metal bond. A wider search can still find lower ones. A sputtered or ALD film isn't made so, and its structure may differ.", "known_errors": "Such a form is almost never the stable one, and many sites have none. Of about 2,100, 99% lay over the mean of the two neighbouring charges in HSE06, and a neutral H atom by 1.7 to 3.2 eV. In eight small radicals in r²SCAN, each element's largest principal values were on average within 3% of those of PySCF with all electrons. In another, whose spin lies in a p orbital of O, r²SCAN's isotropic part there was 50% too large, and HSE06's 4%. At a Zn with spin in its d shell, the core's term that is left out can exceed the isotropic coupling. In six defects' cells in r²SCAN, four k-points moved the largest isotropic coupling by at most 3%, though in three the gap closed, so a larger cell, which wasn't tried, might not hold the electron so. LAK's and HSE06's values are at r²SCAN's structure, and would differ at their own. No second code has repeated a film.", "lab_check": "Against the largest principal values at ten nuclei, of interstitial Zn in ZnSe, H in CaF₂, muonium in MgO and the radicals ZnH, GaO and InO, HSE06's median miss was 5%, with eight within 30%, which passes our bars of 15% and three quarters. r²SCAN's was 5%, and LAK's 6%. But the only Ga and In among them, in GaO and InO, were 46 and 68% too small in HSE06, 30 and 44% in r²SCAN, and 10 and 12% in LAK. We found no measured coupling of a vacancy, or in a film.", "series": "Hyperfine couplings: oxygen vacancies in amorphous InGaZnO₄ (cooled at 270 K/ps)", "cell": {"name": "cell 3, site 167", "atoms_with_no_defect": "In24 Ga24 Zn24 O96", "side_Å": 13.01, "film's_density_g/cm³": 5.75}, "charge": "+1", "metals_about_the_vacant_site_in_the_perfect_film": "In2Zn2", "atoms_within_4_Å_of_the_defect_or_described_below,_by_their_numbers_in_this_cell,_xyz_in_Å": "the vacant site: 0.00 0.00 0.00; Zn 65: 1.60 0.72 -0.12; In 7: -0.67 -1.90 0.34; Zn 67: -1.18 1.22 1.23; In 20: -0.97 0.49 -2.16; O 162: 0.73 1.78 -1.71; O 112: -1.74 1.82 -0.65; O 150: 2.03 -0.02 1.69; O 139: -2.14 -1.18 -1.16; O 148: -2.28 -0.43 1.54; O 122: 0.43 2.67 0.82; O 155: 0.66 -0.63 -2.88; O 77: 2.95 -0.77 -0.61; O 136: 0.62 -2.92 -1.23; O 157: 0.93 -2.76 1.42; Ga 26: -0.11 3.25 -0.92; Ga 31: -3.46 -0.81 0.13; In 5: 2.30 -1.68 -2.35; O 119: 3.17 2.04 -0.42; O 123: -1.38 2.19 2.90; Ga 34: 1.87 0.64 3.36; In 18: 3.36 -1.70 1.23", "about_this_form": ["In r²SCAN this form's highest filled level lies over the conduction edge or within 0.6 eV of it, so in a larger cell the band may take its electrons."], "electrons": "one more than O²⁻, OH⁻, H⁻ and H₂ need", "spin's_spread": {"r²SCAN": 0.092, "LAK": 0.081, "HSE06": 0.067}, "atom_with_the_most_spin_in_its_sphere": {"r²SCAN": "In 7", "LAK": "In 7", "HSE06": "In 7"}, "nuclei,_which_are_any_H_and_the_atoms_with_the_most_spin_or_contact_density": [{"nucleus": "¹¹⁵In of atom 7", "neighbours": "O at 2.04, 2.12, 2.22, 2.28 and 2.48 Å; nearest metal Ga at 2.99 Å", "from_the_defect_Å": 2.04, "in_the_perfect_film": "O at 2.02, 2.08, 2.13, 2.25, 2.31 and 2.45 Å; nearest metal Ga at 2.99 Å", "moved_from_there_Å": 0.08, "spin_in_s,_p_and_d": {"r²SCAN": "0.074 0.044 0.005", "LAK": "0.079 0.050 0.004", "HSE06": "0.090 0.047 0.007"}, "isotropic_coupling_MHz": {"r²SCAN": 2265, "LAK": 2218, "HSE06": 2551}, "principal_values_MHz": {"r²SCAN": [2216, 2220, 2358], "LAK": [2163, 2168, 2323], "HSE06": [2495, 2500, 2658]}}, {"nucleus": "¹⁷O of atom 139", "neighbours_(and_how_many_O_each_metal_has)": "Ga at 1.89 Å (4 O), In at 2.22 Å (5 O), In at 2.22 Å (6 O), In at 2.27 Å (5 O)", "from_the_defect_Å": 2.71, "in_the_perfect_film": "Ga at 1.87 Å (4 O), In at 2.14 Å (6 O), In at 2.25 Å (6 O), In at 2.33 Å (6 O)", "moved_from_there_Å": 0.1, "spin_in_s,_p_and_d": {"r²SCAN": "0.007 0.035 0.000", "LAK": "0.006 0.037 0.000", "HSE06": "0.008 0.037 0.000"}, "isotropic_coupling_MHz": {"r²SCAN": -61.2, "LAK": -61.4, "HSE06": -69.7}, "principal_values_MHz": {"r²SCAN": [-53.9, -54.2, -75.4], "LAK": [-54.3, -54.5, -75.3], "HSE06": [-61.6, -62.2, -85.4]}}, {"nucleus": "¹⁷O of atom 148", "neighbours_(and_how_many_O_each_metal_has)": "Ga at 1.88 Å (4 O), Zn at 1.99 Å (4 O), Zn at 2.00 Å (4 O), In at 2.48 Å (5 O)", "from_the_defect_Å": 2.78, "in_the_perfect_film": "Ga at 1.85 Å (4 O), Zn at 1.97 Å (4 O), Zn at 2.06 Å (5 O), In at 2.45 Å (6 O)", "moved_from_there_Å": 0.07, "spin_in_s,_p_and_d": {"r²SCAN": "0.009 0.030 0.000", "LAK": "0.009 0.035 0.000", "HSE06": "0.010 0.031 0.000"}, "isotropic_coupling_MHz": {"r²SCAN": -80, "LAK": -82, "HSE06": -88}, "principal_values_MHz": {"r²SCAN": [-74, -75, -93], "LAK": [-76, -76, -95], "HSE06": [-81, -81, -102]}}, {"nucleus": "⁶⁷Zn of atom 65", "neighbours": "O at 2.01, 2.06, 2.07, 2.10 and 2.46 Å; nearest metal In at 3.05 Å", "from_the_defect_Å": 1.76, "in_the_perfect_film": "O at 1.87, 1.96, 2.00 and 2.01 Å; nearest metal In at 3.08 Å", "moved_from_there_Å": 0.35, "spin_in_s,_p_and_d": {"r²SCAN": "0.015 0.011 0.010", "LAK": "0.014 0.011 0.011", "HSE06": "0.016 0.012 0.009"}, "isotropic_coupling_MHz": {"r²SCAN": 67.4, "LAK": 61.3, "HSE06": 70.2}, "principal_values_MHz": {"r²SCAN": [63.0, 66.3, 72.9], "LAK": [56.4, 59.8, 67.8], "HSE06": [65.7, 68.6, 76.2]}}, {"nucleus": "⁶⁷Zn of atom 67", "neighbours": "O at 1.94, 2.00, 2.06 and 2.20 Å; nearest metal Zn at 3.11 Å", "from_the_defect_Å": 2.09, "in_the_perfect_film": "O at 1.95, 1.98, 2.06, 2.09 and 2.29 Å; nearest metal Ga at 3.15 Å", "moved_from_there_Å": 0.14, "spin_in_s,_p_and_d": {"r²SCAN": "0.014 0.008 0.006", "LAK": "0.013 0.008 0.007", "HSE06": "0.015 0.010 0.006"}, "isotropic_coupling_MHz": {"r²SCAN": 62.6, "LAK": 56.1, "HSE06": 65.7}, "principal_values_MHz": {"r²SCAN": [59.7, 60.8, 67.3], "LAK": [52.7, 53.9, 61.6], "HSE06": [62.6, 63.6, 70.8]}}, {"nucleus": "¹¹⁵In of atom 20", "neighbours": "O at 2.09, 2.10, 2.15, 2.18 and 2.27 Å; nearest metal Ga at 3.15 Å", "from_the_defect_Å": 2.42, "in_the_perfect_film": "O at 2.10, 2.17, 2.18, 2.18, 2.22 and 2.33 Å; nearest metal Ga at 3.08 Å", "moved_from_there_Å": 0.2, "spin_in_s,_p_and_d": {"r²SCAN": "0.008 0.000 0.002", "LAK": "0.006 0.000 0.002", "HSE06": "0.008 0.001 0.002"}, "isotropic_coupling_MHz": {"r²SCAN": 243, "LAK": 186, "HSE06": 238}, "principal_values_MHz": {"r²SCAN": [239, 241, 250], "LAK": [181, 183, 194], "HSE06": [233, 234, 247]}}], "ESR_pattern's_standard_deviation_mT": {"whole": {"r²SCAN": 235.9, "LAK": 229.8, "HSE06": 264.2}, "without_the_nucleus_that_adds_most": {"r²SCAN": 39.8, "LAK": 30.6, "HSE06": 34.8}}, "run_times": ["r²SCAN single point with spin, and hyperfine couplings, in VASP (167 atoms): 1,644 s on 16 vCPUs (Intel Xeon).", "LAK single point with spin, and hyperfine couplings, in VASP (167 atoms): 2,935 s on 16 vCPUs (Intel Xeon).", "HSE06 single point with spin, and hyperfine couplings, in VASP (167 atoms): 3,474 s on 32 vCPUs (AMD EPYC)."]}